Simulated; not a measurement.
{"formula": "Pt12AgSb3", "space_group": "P4/mmm", "property": "optical response and colour of a metal", "method": {"name": "r²SCAN", "program": "dft", "known_error": "In our tests on 21 metals, its reflectance near 633 nm missed the measured one by 4 percentage points in the median, but by 19 to 28 in copper, TiN and AuAl₂, and in an earlier test by 38 in VN."}, "notes": ["The spectrum is that of independent particles, without local fields or spin–orbit coupling. The free electrons' damping isn't calculated, but taken as 0.1 eV. The transitions between bands are smeared by 0.1 eV, and their lifetimes, which would smooth peaks and dips, are left out.", "A reflectance is a flat surface's at normal incidence, and the colour is that of its mirror reflection in daylight. They and ε are means over polarisations. The film is free-standing and has that mean ε, and the sunlight is AM1.5G. The sphere is far smaller than the wavelength, and a value for a range is a mean over photon energy.", "The lowest plasmon is taken as the first energy at which ε₁ rises through zero with an ε₂ under 2, or under 5 if that zero is sharp. The strongest peak of energy loss can lie far higher. Over 8 eV ε₁ often grazes zero, so the plasmon can be many eV wide, and another zero could have counted. Its energy hasn't been tested against measurement."], "structure": {"cell": {"a": 4.033, "c": 16.165}, "sites": [["Pt", "1a", 0, 0, 0], ["Pt", "1b", 0, 0, 0.5], ["Pt", "2g", 0, 0, 0.2564], ["Pt", "4i", 0, 0.5, 0.1225], ["Pt", "4i", 0, 0.5, 0.3771], ["Ag", "1c", 0.5, 0.5, 0], ["Sb", "1d", 0.5, 0.5, 0.5], ["Sb", "2h", 0.5, 0.5, 0.2341]], "relaxed_in": "r²SCAN", "starting_structure": "a calculated one from the Alexandria database"}, "values": {"unscreened_plasma_energy_of_free_electrons_eV": 2.21, "least_unscreened_plasma_energy_over_polarisations_eV": 1.98, "polarisation_of_plasmon_and_onset": "across c", "lowest_plasmon_eV": 22.84, "interband_onset_eV": null, "reflectance_percent": {"450 nm": 62, "550 nm": 61, "633 nm": 60, "650 nm": 60}, "permittivity_at_633_nm": {"ε1": 11, "ε2": 37}, "interband_ε2": {"0.5 eV": 31, "0.75 eV": 35, "1 eV": 39, "1.25 eV": 34, "1.5 eV": 33, "2 eV": 37, "3 eV": 20, "5 eV": 7.6}, "colour_CIELAB": {"L*": 82, "a*": -1, "b*": -1, "C*": 1}, "sunlight_absorbed_by_an_opaque_piece_percent": 41, "daylight_through_a_10_nm_film_percent": 11, "width_of_hyperbolic_range_eV": 0.0, "absorption_of_a_small_sphere_in_water_um2_per_um3": {"400 to 700 nm": 9.1, "700 to 1350 nm": 2.9}, "mean_interband_ε2_from_800_to_2500_nm": 35}, "ground_state": {"method": "r²SCAN", "program": "dft", "energy_above_hull_meV_per_atom": 66, "magnetic_order": "none"}, "notes_on_the_results": {"notes": ["The free electrons' plasma energy is 2.21 eV (2.3 across c and 2.0 along c). The plasmon is given for light polarised across c, where the crystal conducts best. That polarisation's ε₁ first rises through zero at 0.31 eV, but with an ε₂ of 51 that is too damped to count as a plasmon. The lowest zero that is sharp, or has little loss, is the plasmon at 22.84 eV.", "Up to 8 eV, the mean ε₂ of the transitions between bands has local peaks of 40 at 1.0 eV and 37 at 2.0 eV. For light polarised across c, the ε₂ of the transitions between bands is already over 1 at 0.3 eV, the lowest energy that is looked at, so no onset is given. A clear window, in which it stays under 1 just above the plasmon, is looked for only where the plasmon lies under 5 eV.", "At 633 nm, depending on the polarisation, it reflects 59% across c and 62% along c, a contrast of 3 points.", "The absorption of a small sphere of it in water has no strong, clear peak between 0.5 and 5 eV, but rises to 59 μm² per μm³ by 5 eV. The sphere's plasmon needs ε₁ near −3.5 and a small ε₂.", "From 6.07 eV to 6.28 eV, ε₁ is negative for one polarisation and positive for another, and that is the widest of several such stretches. But to count as hyperbolic it has to be larger in size than ε₂ in both, and no such range is 0.05 eV wide. Within that stretch it comes nearest at 6.16 eV, where ε is 0.15 + 7.4i across c and −0.25 + 8.0i along c."]}, "run_times": {"this_property": ["r²SCAN single point with independent-particle optics (16 atoms, 256 k-points, 128-point k-mesh for the optics, 284 bands, k·p interpolation between the k-points): 6.3 min on 4 vCPUs (Intel Xeon)."]}}